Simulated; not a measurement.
{"material": "amorphous B₄₆Al₂₈Si₂₆ oxynitride with 50% N", "nominal_atomic_percent": {"Al": 12.15, "B": 19.97, "N": 28.3, "O": 28.3, "Si": 11.28}, "how_its_cells_were_made": "The learned potential PET-MAD-S 1.6 cooled 6 melts of about 99 atoms (starting temperature 3900 to 4300 K) at 110 to 120 K/ps, with its pressure corrected to DFT's, to 45% of their starting temperature, and then to 300 K in a few ps. VASP, in r²SCAN+rVV10 without spin, then relaxed each glass's atoms and volume at 0 K. Springs kept the hot anions from pairing. So fast a quench leaves more disorder than a real glass has, and the composition may really crystallise or unmix.", "caution": "Some of these results are doubtful; see the notes after them.", "cell": "Number 6 of 6. One cell's values scatter about the glass's.", "atoms_in_the_cell": {"Al": 12, "B": 20, "N": 28, "O": 28, "Si": 11}, "structure": {"method": "A learned potential's quench, last relaxed in r²SCAN+rVV10 by our DFT code.", "cubic_cell_side_angstrom": 10.463, "positions_angstrom": {"Al": [[4.17, 3.9, 9.54], [0.4, 2.72, 3.18], [6.84, 9.11, 9.19], [3.62, 8.84, 8.99], [8.94, 5.21, 10.35], [6.67, 8.24, 2.05], [9.21, 6.03, 7.83], [4.23, 6.75, 2.55], [7.9, 10.14, 4.59], [3.42, 9.4, 1.75], [0.46, 1.02, 6.18], [9.02, 8.13, 0.58]], "B": [[4.2, 3.96, 2.08], [3.62, 1.02, 10.05], [6.39, 6.25, 6.62], [3.23, 0.39, 5.09], [5.25, 7.96, 7.23], [9.61, 7.05, 3.11], [1.24, 9.76, 7.77], [3.2, 0.59, 7.68], [4.72, 1.61, 1.62], [9.43, 8.81, 7.47], [0.61, 4.3, 0.88], [3.92, 4.53, 4.46], [1.57, 8.1, 2.75], [7.97, 1.37, 6.14], [5.34, 9.62, 3.43], [8.04, 3.72, 3.04], [0.32, 6.7, 9.57], [1.32, 0.12, 3.48], [2.27, 7.46, 0.73], [1.72, 4.92, 8.88]], "N": [[10.02, 7.54, 6.86], [6.87, 0.57, 5.86], [4.48, 10.46, 4.31], [3.89, 4.26, 5.72], [4.68, 4.47, 0.79], [1.97, 9.45, 2.83], [9.38, 6.87, 9.68], [8.69, 4.36, 8.6], [1.13, 4.11, 9.93], [3.71, 0.19, 8.96], [0.3, 0.87, 2.8], [5.3, 8.28, 8.6], [3.08, 4.91, 8.41], [7.03, 4.11, 2.35], [1.79, 0.54, 4.83], [4.06, 4.92, 3.16], [3.84, 0.64, 6.45], [1.24, 3.31, 1.67], [9.12, 3.37, 3.76], [2.48, 7.12, 2.07], [3.22, 2.37, 10.01], [6.77, 9.66, 3.27], [0.78, 5.96, 8.38], [7.71, 6.42, 6.6], [9.38, 6.18, 4.28], [4.8, 8.57, 2.55], [5.08, 6.47, 6.81], [1.97, 8.57, 7.99]], "O": [[8.64, 0.98, 1.16], [3.12, 8.45, 0.18], [9.95, 4.99, 1.24], [6.04, 1.52, 1.42], [6.8, 0.31, 9.64], [1.77, 0.56, 7.6], [7.99, 2.51, 6.9], [7.3, 8.49, 0.36], [9.15, 0.88, 5.47], [5.96, 6.54, 1.9], [10.36, 9.89, 7.39], [0.93, 3.94, 4.42], [0.32, 7.69, 3.1], [2.38, 6.5, 6.3], [0.12, 2.41, 7.21], [1.18, 7.1, 0.04], [9.64, 4.65, 6.31], [7.14, 5.19, 10.36], [0.72, 1.24, 0.08], [4.09, 2.58, 2.31], [8.61, 8.64, 4.99], [8.64, 7.38, 2.18], [5.68, 3.82, 8.58], [7.56, 2.68, 10.14], [10.15, 9.41, 0.71], [3.92, 0.53, 0.99], [8.27, 8.91, 8.08], [5.41, 8.82, 6.19]], "Si": [[3.59, 5.44, 6.84], [9.32, 3.35, 7.31], [1.66, 2.6, 0.17], [8.85, 7.19, 5.54], [6.2, 5.04, 1.3], [7.26, 1.26, 0.36], [10.21, 0.49, 1.2], [7.12, 3.88, 9.2], [1.28, 7.19, 7.26], [5.31, 10.46, 5.84], [9.94, 4.58, 4.65]]}}, "density": {"method": "The volume that VASP's r²SCAN+rVV10 gave after the learned potential's quench.", "known_error": "It was 4% from the measured density (root mean square) in 45 oxide glasses and dense films.", "g_per_cm3": 2.45}, "thermal_conductivity": {"method": "Calculated by the harmonic theory of Allen and Feldman, in r²SCAN+rVV10 without spin, by our plane-wave PAW DFT code. That relaxed the cell's atoms again at its volume, to 0.003 eV/Å, and found its force constants by perturbation theory, at 500 eV and Γ. They were interpolated to 4×4×4 wavevectors, with the long-ranged forces of the Born charges. A mode's diffusivity sums its couplings to the others by the heat flux, and we gave that sum's delta function a Gaussian's standard deviation of 1.9 meV, which is four spacings of the lower half of the modes. The modes have Bose–Einstein statistics, and the structure is frozen at every temperature. Anharmonicity, the long free paths of sound waves, any electrons' heat and a film's interfaces are left out.", "known_error": "It usually reads low, and it failed its check on films. For about 55 bulk oxide glasses at room temperature, it gave a median 0.8 of the measured value, and 0.65 to 1.1 for eight in ten. About a quarter of those were measured as diffusivities, which we multiplied by our own heat capacities. For 19 oxide and nitride films the median was 0.8 too, but that range was 0.5 to 1.6, and it predicted the changes between one laboratory's films no better than assuming none. In–Zn and In–Ga–Zn oxides read 0.45 to 0.75, and no oxide of Hf or Zr could be checked. Other temperatures are nearly unchecked, and the cold values can be much lower still, as Si₃N₄'s was at 100 K.", "at_300_k_w_per_m_k": 0.983, "along_x_y_and_z_at_300_k_w_per_m_k": [1.1, 0.972, 0.88], "by_temperature_w_per_m_k": {"100 K": 0.419, "150 K": 0.624, "200 K": 0.779, "250 K": 0.895, "300 K": 0.983, "400 K": 1.1, "500 K": 1.18, "600 K": 1.22}}, "dielectric_response": {"method": "Perturbation theory in r²SCAN+rVV10 by our DFT code, on a shifted 2×2×2 mesh, with the ions' part from the harmonic modes at Γ. One soft mode can dominate that part in a cell.", "known_error": "These weren't themselves checked against measurements. In 356 oxide cells both constants were a median 2% above those of a method in VASP, whose static constant erred by about 25% against measured oxides. That one was 1.6 to 1.8 times too high for five of nine films with much La or Zr, and only 0.4 to 0.6 of the four highest measured constants, those of Nb₂O₅, SrTa₂O₆, LaLuO₃ and a bismuth borate.", "electronic_dielectric_constant": 3.05, "static_dielectric_constant": 6.15, "mean_born_charges_e": {"Al": 2.77, "B": 2.05, "N": -2.11, "O": -1.82, "Si": 3.25}}, "notes_on_the_results": {"caution": ["In this cell, as last relaxed in r²SCAN+rVV10 by our DFT code, boron has only two neighbours within 2 Å at 3 of 20 sites. The learned potential's fast quench often leaves such atoms, which a real glass needn't have. In r²SCAN+rVV10, cells with them typically have a harmonic mode at 1,800 to 2,100 cm⁻¹, which cells without them lack."]}, "run_times": ["r²SCAN+rVV10 relaxation, perturbation theory with a field and Allen–Feldman sums in our DFT code (99 atoms): 346 s on 16 vCPUs (AMD EPYC)."]}